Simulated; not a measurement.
{"property": "formation energy and charge levels of a defect in a 2D semiconductor or insulator", "host": "monolayer h-BN (honeycomb)", "formula": "BN", "defect": "an adatom of Os", "symbol": "Os_ad", "series": ["Adatoms on monolayer h-BN, with what is put in changing", "Monolayers with Os as an adatom, with the host changing"], "method": "Plane-wave PAW DFT in our DFT code, on a free-standing monolayer that repeats only in its plane, with no symmetry and no vibrations. r²SCAN+rVV10 made 123 rough relaxations in a cell of 50 sites at one k-point, from different sites, remade bonds, random moves and net spins, and from the lowest neutral shapes among 120 relaxations in a learned potential. The search had no starts from the learned potential PET-MAD. In 3,051 other cases its starts gave a neutral form over 0.1 eV (4% of a typical gap) below the other first starts' in 1.0%, and such a form of another defect in 2.4%. That test covered only neutral states. r²SCAN+rVV10 relaxed the lowest few at each charge in the main cell of 162 sites at Γ, and HSE06, which has no dispersion here, relaxed the lowest few of those, and each charge's shape at the next. r²SCAN+rVV10 also tried HSE06's lowest. rev-vdW-DF2 relaxed only r²SCAN+rVV10's lowest, or failing that HSE06's. Each of these three functionals has its own lattice, which is held. Forces were brought under 0.025 eV/Å. The charges from −2 to +2 were tried. The screened hybrid is a single point on HSE06's structure. It is r²SCAN with a share of exact exchange that follows the sheet's calculated screening, from 18% at short range to 100% at long range. Spin–orbit coupling is only in the values that name it, which are single points with any moment along the normal. Each listed charge's lowest state in the main cell was tested by our DFT code's search for lower electronic states. A charged cell is corrected to a lone defect by our own form of the dielectric-slab correction (after Komsa and others, Phys. Rev. X 4, 031044), with r²SCAN+rVV10's static polarisabilities and the far atoms' potentials. The large cell has 288 sites.", "lab_check_and_known_error": "This kind missed its lab check for levels, sites and ionisation energies, and passed it for the type of doping. The levels were measured by tunnelling in Mo and W dichalcogenides on substrates, while these sheets are free, and are themselves uncertain by 0.1 to 0.35 eV. With spin–orbit shifts added, HSE06's one-electron levels missed 21 measured depths by 0.30 eV on average (14% of the gap, against a mark of 10%), mostly by being shallower, and ordered 87% of clearly different pairs rightly. Its charge transition levels missed 12 by 0.29 eV (15%), the screened hybrid's by 0.27 (14%), and both ordered only 55% rightly. HSE06 had the measured type of doping in 24 of 26 cases, and the site, shape or spin in 10 of 14, some of them measured on thicker crystals, and two hosts' ionisation energies missed by 3% on average. Before doubtful measurements were set aside those were 25 of 29, 10 of 15 and, for three hosts, 6%. No formation energy was checked against a measurement. In r²SCAN+rVV10, and mostly in Mo and W dichalcogenides, a cell about twice as large moved formation energies and levels by 0.02 eV on average (under 1% of the mean energy or gap), though a shallow carrier's can move by 0.2. In that functional VASP repeated 49 formation energies to 0.02 eV on average (0.7% of their mean size), and 99 levels to under 0.01 eV (0.3% of the gap). In 59 cases from across this kind, a search with three times the starts found an HSE06 state that was over 0.1 eV lower (4% of a typical gap) at 10 of 195 charges, by up to 0.85 eV, though at none in a Mo or W dichalcogenide.", "definitions": "A defect counts as named while its guests stay near their sites and no other atom leaves its own by most of a bond. Other defects of the same atoms, such as swaps, weren't searched in full. Charge transition levels are thermodynamic, between the lowest shapes and spins found at each charge, and include the weakly screened energy of charging a sheet in vacuum. Of the band gaps, only the screened hybrid's and G₀W₀'s have that energy too, so a level just beyond another method's edge (a negative depth) can be inside a free sheet's gap. The screened hybrid's depths can be a few tenths of an eV too large, as its gap is mostly wider than G₀W₀'s and lacks spin–orbit coupling. A substrate or a dielectric would narrow the gap, and make donors and acceptors shallower. A carrier spreads over the cell if its mean weight on the outer half of the atoms is over 60% of that on all. A charge that is only such a carrier isn't counted, and a method that doesn't hold a charge has no value for its levels. A defect that is positive at mid-gap acts as a donor, and one that is negative as an acceptor, while a neutral one may still be a deep trap. There two charges are given where a level lies within 0.1 eV, and a neutral defect's spread carrier counts as given up. The screening length is 2π times the in-plane polarisability. One-electron levels are Kohn–Sham eigenvalues above that method's valence band, aligned by the far atoms with no charge correction. They're among the ten bands on either side of the last filled one, less those that spread over the cell. Without spin or spin–orbit coupling each holds two electrons. HSE06's solid reservoirs have r²SCAN+rVV10's cells, which are scaled to its own minimum unless they hold layers, chains or molecules. In a limit that is rich in one of the host's elements, the monolayer sets the other's, and no further compound is considered. A method in which the monolayer is unstable against its elements has no such limits. Heights count from the bent sheet, and nearest atoms are in Å from the defect's middle, with z along the normal. Moments are Hirshfeld's. A small v is a vacancy.", "notes": ["The bottom of this sheet's conduction band is a weakly bound state near the vacuum level, so depths from it are less sure.", "HSE06 suits metals poorly, so its formation energies that rest on metallic Os are less sure, though the levels don't rest on that. In HSE06, r²SCAN+rVV10 and rev-vdW-DF2 that metal has a cohesion of about 7.5, 8.6 and 8.7 eV an atom.", "Os_ad(+1) has another spin within 0.05 eV in HSE06, so its spin is undecided.", "Os_ad(0) has another spin within 0.05 eV in HSE06, so its spin is undecided.", "In HSE06 the level to the charge +2 lies well inside the valence band, and isn't listed.", "At the charge -2, HSE06 didn't hold a further electron at the defect."], "host_values": {"lattice_constants_Å": {"HSE06": [2.495], "r²SCAN+rVV10": [2.499], "rev-vdW-DF2": [2.509]}, "bonds_in_HSE06_Å": {"B–N": [1.44]}, "band_gap_eV": {"HSE06": 5.67, "screened hybrid": 7.72, "r²SCAN+rVV10": 5.21, "rev-vdW-DF2": 4.36, "r²SCAN+rVV10 with spin–orbit coupling": 5.21, "G₀W₀ from r²SCAN, on HSE06's structure": 7.34}, "valence_band_from_the_vacuum_eV": {"HSE06": -6.57, "screened hybrid": -7.85, "r²SCAN+rVV10": -6.04, "rev-vdW-DF2": -5.97, "r²SCAN+rVV10 with spin–orbit coupling": -6.04}, "static_screening_length_in_r²SCAN+rVV10_Å": 8.6, "formation_energy_eV_per_formula_unit": {"HSE06": -2.67, "r²SCAN+rVV10": -2.69, "rev-vdW-DF2": -2.55}}, "formation_energy_when_neutral_eV": {"from hcp Os": {"HSE06": 7.49, "r²SCAN+rVV10": 8.01, "rev-vdW-DF2": 8.35, "r²SCAN+rVV10 in the large cell": 8.01}}, "energy_released_as_the_free_neutral_atom_joins_the_sheet_eV": {"HSE06": -0.03, "r²SCAN+rVV10": 0.55, "rev-vdW-DF2": 0.37, "r²SCAN+rVV10 in the large cell": 0.55}, "charge_with_the_Fermi_level_at_mid_gap": {"HSE06": "0", "screened hybrid": "0", "r²SCAN+rVV10": "0", "rev-vdW-DF2": "0"}, "charges_stable_within_the_gap": {"HSE06": [1, 0, -1], "screened hybrid": [1, 0, -1]}, "charge_transition_levels": [{"transition": "(+1/0)", "from_the_vacuum_eV": {"HSE06": -5.62, "screened hybrid": -5.92, "r²SCAN+rVV10": -5.71, "rev-vdW-DF2": -5.41, "r²SCAN+rVV10 with spin–orbit coupling": -5.64, "r²SCAN+rVV10 in the large cell": -5.71}, "above_the_valence_band_eV": {"HSE06": 0.94, "screened hybrid": 1.93, "r²SCAN+rVV10": 0.33, "rev-vdW-DF2": 0.57, "r²SCAN+rVV10 with spin–orbit coupling": 0.4, "r²SCAN+rVV10 in the large cell": 0.33}, "below_the_conduction_band_eV": {"HSE06": 4.72, "screened hybrid": 5.79, "r²SCAN+rVV10": 4.87, "rev-vdW-DF2": 3.8, "r²SCAN+rVV10 with spin–orbit coupling": 4.8, "r²SCAN+rVV10 in the large cell": 4.87}}, {"transition": "(0/-1)", "from_the_vacuum_eV": {"HSE06": -2.47, "screened hybrid": -2.41, "r²SCAN+rVV10": -2.62, "rev-vdW-DF2": -3.14, "r²SCAN+rVV10 with spin–orbit coupling": -2.63, "r²SCAN+rVV10 in the large cell": -2.63}, "above_the_valence_band_eV": {"HSE06": 4.1, "screened hybrid": 5.43, "r²SCAN+rVV10": 3.42, "rev-vdW-DF2": 2.83, "r²SCAN+rVV10 with spin–orbit coupling": 3.41, "r²SCAN+rVV10 in the large cell": 3.41}, "below_the_conduction_band_eV": {"HSE06": 1.57, "screened hybrid": 2.29, "r²SCAN+rVV10": 1.78, "rev-vdW-DF2": 1.53, "r²SCAN+rVV10 with spin–orbit coupling": 1.79, "r²SCAN+rVV10 in the large cell": 1.8}}], "agreement_of_the_methods": "HSE06, r²SCAN+rVV10 and rev-vdW-DF2 agree on the sign of the formation energy from the elements, and span 0.86 eV, or 10% of the largest. HSE06, screened hybrid, r²SCAN+rVV10 and rev-vdW-DF2 agree on its charge at mid-gap. From the vacuum, the 4 functionals' (+1/0) levels span 0.51 eV, or 9% of HSE06's gap. From the vacuum, the 4 functionals' (0/-1) levels span 0.73 eV, or 13% of HSE06's gap.", "states": [{"charge": 1, "method": "HSE06", "net_spin_μB": 1, "structure": "One Os lies 1.75 Å from the sheet's middle plane, in a hollow, with 3 N at 2.12 (×2) and 2.53 Å and 3 B at 2.18 and 2.41 (×2) Å.", "largest_moments_μB": ["Os 0.89", "N 0.09"], "Bader_charges_e": ["Os +0.53"], "one_electron_levels_in_the_gap_eV": {"HSE06": ["2.31 (×2): up, empty, 78% on Os, 14% on N, 9% on B", "5.05: up, empty, 41% on B, 33% on Os, 27% on N", "5.62 (×2): up, empty, 66% on B, 26% on N, 8% on Os", "2.51: down, empty, 80% on Os, 12% on N, 8% on B", "2.60: down, empty, 76% on Os, 15% on N, 10% on B", "2.97: down, empty, 79% on Os, 12% on N, 9% on B", "5.29: down, empty, 45% on B, 27% on N, 27% on Os", "5.64 (×2): down, empty, 66% on B, 26% on N, 8% on Os"], "r²SCAN+rVV10 with spin–orbit coupling": ["1.27: empty", "1.44: empty", "1.64: empty", "1.84: empty", "1.93: empty", "4.33: empty", "4.56: empty", "4.87 (×3): empty", "4.90: empty", "5.02 (×2): empty", "5.10 (×2): empty"]}, "charge_correction_eV": 0.95, "nearest_atoms": ["Os 0.00 0.00 1.78", "N -0.99 0.85 0.10", "N 0.24 -1.28 0.10", "B -1.06 -0.61 -0.03", "B 1.53 -0.57 0.02", "B 0.27 1.62 0.02", "N 1.51 0.87 -0.06"], "next_states_found": [{"higher_by_eV": {"HSE06": 0.01}, "net_spin_μB": 3, "structure": "One Os lies 2.05 Å from the sheet's middle plane, bridging two atoms, with 1 N at 2.11 Å and 2 B at 2.34 and 2.55 Å. The sheet bends by 0.2 Å across the cell."}, {"higher_by_eV": {"HSE06": 0.01}, "net_spin_μB": 5, "structure": "One Os lies 2.20 Å from the sheet's middle plane, in a hollow, with 3 N at 2.59 Å and 3 B at 2.63 and 2.68 (×2) Å. The sheet bends by 0.1 Å across the cell."}]}, {"charge": 0, "method": "HSE06", "net_spin_μB": 4, "structure": "One Os lies 2.33 Å from the sheet's middle plane, in line with a site of B along the normal, with 1 B at 2.25 Å.", "largest_moments_μB": ["Os 3.70", "N 0.07", "N 0.06", "N 0.05"], "Bader_charges_e": ["Os +0.05"], "one_electron_levels_in_the_gap_eV": {"HSE06": ["0.12: up, filled, 53% on Os, 40% on N, 7% on B", "0.18: up, filled, 75% on Os, 19% on N, 6% on B", "0.36: up, filled, 66% on Os, 28% on N, 6% on B", "0.54: up, filled, 93% on Os, 5% on N", "1.31: up, filled, 75% on Os, 18% on N, 7% on B", "1.55: down, filled, 75% on Os, 14% on N, 11% on B", "1.87: down, filled, 94% on Os", "3.69: down, empty, 70% on Os, 17% on N, 13% on B", "4.58: down, empty, 87% on Os, 8% on B, 6% on N", "4.82: down, empty, 87% on Os, 7% on B, 6% on N", "5.10: down, empty, 89% on Os, 6% on B, 6% on N"], "r²SCAN+rVV10 with spin–orbit coupling": ["0.13: filled", "0.26: filled", "0.44: filled", "0.89: filled", "1.13: filled", "1.54: filled", "1.98: filled", "3.07: empty", "3.43: empty", "3.88: empty", "4.11: empty", "5.06: empty"]}, "nearest_atoms": ["Os 0.00 0.00 2.46", "B 0.16 0.05 0.22", "N -1.11 -0.67 0.14", "N 0.15 1.51 0.14", "N 1.42 -0.67 0.12"], "next_states_found": [{"higher_by_eV": {"HSE06": 0.01}, "net_spin_μB": 4, "structure": "One Os lies 2.27 Å from the sheet's middle plane, leaning from its nearest atom, with 1 B at 2.34 Å. The sheet bends by 0.2 Å across the cell."}, {"higher_by_eV": {"HSE06": 0.04}, "net_spin_μB": 2, "structure": "One Os lies 2.09 Å from the sheet's middle plane, in line with a site of N along the normal, with 1 N at 2.05 Å and 3 B at 2.50 Å. The sheet bends by 0.2 Å across the cell."}]}, {"charge": -1, "method": "HSE06", "net_spin_μB": 3, "structure": "One Os lies 2.02 Å from the sheet's middle plane, in line with a site of N along the normal, with 1 N at 2.21 Å and 3 B at 2.37 Å. The sheet bends by 0.2 Å across the cell.", "largest_moments_μB": ["Os 3.01", "N 0.06"], "Bader_charges_e": ["Os -0.37"], "one_electron_levels_in_the_gap_eV": {"HSE06": ["0.33: up, filled, 87% on N, 13% on B", "1.03 (×2): up, filled, 87% on Os, 7% on N, 5% on B", "1.57 (×2): up, filled, 67% on Os, 22% on N, 11% on B", "1.61: up, filled, 72% on Os, 16% on N, 12% on B", "3.23: up, filled, 81% on Os, 15% on N", "0.32: down, filled, 87% on N, 13% on B", "2.51 (×2): down, filled, 60% on Os, 21% on N, 19% on B", "3.07: down, filled, 69% on Os, 16% on B, 15% on N", "5.43 (×2): down, empty, 82% on Os, 11% on B, 7% on N"], "r²SCAN+rVV10 with spin–orbit coupling": ["0.16: filled", "0.33 (×2): filled", "0.93: filled", "1.11: filled", "1.48: filled", "1.69: filled", "2.01: filled", "2.33 (×2): filled", "2.77: filled", "2.92: filled", "4.12: empty", "4.48: empty"]}, "charge_correction_eV": 0.98, "nearest_atoms": ["Os 0.00 0.00 2.23", "N 0.00 0.00 0.02", "B 0.00 -1.43 0.34", "B 1.24 0.72 0.34", "B -1.24 0.72 0.34"], "next_states_found": [{"higher_by_eV": {"HSE06": 0.07}, "net_spin_μB": 1, "structure": "One Os lies 1.88 Å from the sheet's middle plane, in line with a site of N along the normal, with 1 N at 2.06 Å and 3 B at 2.24 (×2) and 2.28 Å. The sheet bends by 0.3 Å across the cell."}, {"higher_by_eV": {"HSE06": 0.1}, "net_spin_μB": 3, "structure": "One Os lies 2.57 Å from the sheet's middle plane, in line with a site of B along the normal, with 1 B at 2.24 Å. The sheet bends by 0.3 Å across the cell."}]}], "lowest_neutral_shapes_of_the_search": [{"method": "r²SCAN+rVV10, roughly, in the small cell", "above_the_lowest_eV": 0.0, "net_spin_μB": 4, "structure": "One Os lies 2.28 Å from the sheet's middle plane, in line with a site of B along the normal, with 1 B at 2.22 Å."}, {"method": "r²SCAN+rVV10, roughly, in the small cell", "above_the_lowest_eV": 0.02, "net_spin_μB": 4, "structure": "One Os lies 2.22 Å from the sheet's middle plane, in a hollow, with 1 B at 2.37 Å and 2 N at 2.57 Å."}, {"method": "r²SCAN+rVV10, roughly, in the small cell", "above_the_lowest_eV": 0.04, "net_spin_μB": 4, "structure": "One Os lies 2.52 Å from the sheet's middle plane, in line with a site of N along the normal, with 1 N at 2.44 Å."}, {"method": "r²SCAN+rVV10, roughly, in the small cell", "above_the_lowest_eV": 0.06, "net_spin_μB": 2, "structure": "One Os lies 2.04 Å from the sheet's middle plane, in line with a site of N along the normal, with 1 N at 2.03 Å and 3 B at 2.46 Å."}], "run_times": ["r²SCAN+rVV10 single point in our DFT code (50 atoms): 9 s on 4 vCPUs (AMD EPYC).", "r²SCAN+rVV10 rough relaxations of the search, up to eight in turn, in our DFT code, 22 runs (51 atoms): 83 to 5,940 s each on 4 vCPUs (AMD EPYC 9755).", "relaxations with a learned potential, and not DFT (51 atoms): 5 s on one shared H100.", "r²SCAN+rVV10 single point in our DFT code, 6 runs (162 to 163 atoms): 28 to 459 s each on 16 vCPUs (AMD EPYC, AMD EPYC 9755).", "r²SCAN+rVV10 relaxation in our DFT code, 17 runs (163 atoms): 138 to 1,862 s each on 16 vCPUs (AMD EPYC 9755, Intel Xeon Platinum 8488C).", "HSE06 single point in our DFT code (162 atoms): 16 s on one H200.", "HSE06 relaxation in our DFT code, 17 runs (163 atoms): 20 to 45 s each on one H100.", "HSE06 search for a lower electronic state in our DFT code, 7 runs (163 atoms): 43 to 145 s each on one H100.", "r²SCAN+rVV10 search for a lower electronic state in our DFT code, 6 runs (163 atoms): 336 to 1,428 s each on 16 vCPUs (AMD EPYC 9755).", "screened hybrid single point in our DFT code (162 atoms): 33 s on one H200.", "screened hybrid single point with a search for a lower electronic state in our DFT code, 4 runs (163 atoms): 54 to 220 s each on one H100.", "rev-vdW-DF2 single point in our DFT code (162 atoms): 27 s on 16 vCPUs (AMD EPYC).", "rev-vdW-DF2 relaxation with a search for a lower electronic state in our DFT code, 4 runs (163 atoms): 242 to 1,523 s each on 16 vCPUs (AMD EPYC 9755).", "r²SCAN+rVV10 spin–orbit single point in our DFT code (162 atoms): 14 s on one H200.", "r²SCAN+rVV10 spin–orbit single point with a search for a lower electronic state in our DFT code, 4 runs (163 atoms): 17 to 94 s each on one H100.", "r²SCAN+rVV10 single point in our DFT code (288 atoms): 11 s on one H200.", "r²SCAN+rVV10 relaxation in our DFT code, 4 runs (289 atoms): 18 to 29 s each on one H100."]}